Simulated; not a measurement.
{"material": "amorphous Ti₆₀Nb₂₆Hf₁₄ oxide", "nominal_atomic_percent": {"Hf": 4.47, "Nb": 8.31, "O": 68.05, "Ti": 19.17}, "how_its_cells_were_made": "The learned potential PET-MAD-S 1.6 cooled 6 melts of about 98 atoms (starting temperature 3200 to 4200 K) at 69 to 93 K/ps, with its pressure corrected to DFT's, to 45% of their starting temperature, and then to 300 K in a few ps. VASP, in r²SCAN+rVV10 without spin, then relaxed each glass's atoms and volume at 0 K. Springs kept the hot anions from pairing. So fast a quench leaves more disorder than a real glass has, and the composition may really crystallise or unmix.", "cell": "Number 5 of 6. One cell's values scatter about the glass's.", "atoms_in_the_cell": {"Hf": 4, "Nb": 8, "O": 66, "Ti": 19}, "structure": {"method": "A learned potential's quench, last relaxed in r²SCAN+rVV10 by our DFT code.", "cubic_cell_side_angstrom": 10.54, "positions_angstrom": {"Hf": [[5.9, 3.51, 5.81], [3.84, 9.0, 7.49], [1.96, 3.03, 6.29], [9.14, 9.73, 2.43]], "Nb": [[0.1, 8.45, 9.97], [6.91, 4.46, 2.01], [9.13, 4.16, 5.32], [0.05, 2.66, 2.02], [1.44, 10.03, 5.42], [2.17, 10.1, 1.52], [2.49, 5.2, 2.69], [8.95, 0.35, 5.61]], "O": [[2.0, 9.55, 3.5], [3.1, 7.02, 7.08], [9.28, 8.8, 8.43], [5.75, 10.29, 0.6], [7.27, 3.84, 3.92], [9.72, 1.89, 8.71], [0.77, 7.21, 8.68], [5.59, 5.55, 2.76], [7.42, 8.72, 2.01], [1.97, 2.16, 8.05], [9.63, 5.56, 4.04], [9.68, 7.89, 3.3], [5.62, 7.53, 0.9], [7.67, 4.44, 6.5], [0.35, 9.65, 1.42], [8.05, 0.21, 7.32], [9.65, 2.94, 3.71], [7.63, 6.94, 6.81], [1.95, 9.7, 7.23], [8.41, 4.55, 9.15], [0.27, 2.79, 0.09], [4.23, 8.02, 9.25], [6.5, 2.27, 2.11], [2.03, 8.61, 0.04], [3.61, 8.75, 1.88], [4.47, 0.22, 8.17], [4.84, 2.49, 4.35], [8.69, 9.59, 0.19], [6.07, 2.31, 7.43], [3.15, 6.41, 3.98], [9.98, 5.96, 6.37], [5.28, 5.57, 5.74], [10.26, 10.25, 4.23], [5.28, 8.01, 3.93], [7.59, 1.64, 9.85], [8.65, 3.6, 1.26], [3.82, 0.8, 2.35], [0.64, 8.02, 5.62], [5.63, 5.34, 8.22], [8.54, 8.94, 5.79], [4.79, 2.2, 10.21], [3.38, 4.63, 9.17], [0.65, 4.54, 2.15], [2.36, 1.32, 5.07], [7.83, 0.21, 3.81], [3.39, 9.12, 5.38], [1.85, 4.97, 6.95], [3.94, 3.64, 6.58], [0.17, 10.4, 9.47], [2.34, 3.81, 4.14], [6.83, 9.86, 9.02], [0.08, 0.62, 6.4], [1.4, 1.53, 2.46], [9.19, 1.23, 1.97], [8.06, 2.1, 5.37], [9.96, 7.17, 0.59], [1.36, 6.79, 2.38], [3.45, 3.51, 1.87], [2.29, 0.79, 0.09], [3.4, 5.82, 0.97], [7.95, 6.03, 1.93], [5.91, 4.46, 0.37], [7.26, 7.41, 9.26], [10.51, 3.33, 6.14], [5.75, 8.56, 6.74], [7.48, 6.99, 4.34]], "Ti": [[3.41, 8.25, 3.77], [7.62, 8.71, 7.61], [7.31, 5.76, 8.28], [10.14, 6.37, 2.29], [6.08, 7.16, 5.52], [8.83, 3.04, 9.97], [5.8, 1.21, 8.78], [1.15, 6.7, 6.98], [5.22, 1.26, 1.23], [1.03, 1.51, 9.39], [3.28, 2.21, 3.57], [3.82, 5.29, 7.46], [4.16, 4.07, 0.13], [3.78, 7.59, 0.35], [9.36, 7.29, 5.14], [6.88, 8.77, 0.07], [8.81, 0.23, 9.09], [7.96, 2.0, 3.33], [6.51, 7.23, 2.65]]}}, "density": {"method": "The volume that VASP's r²SCAN+rVV10 gave after the learned potential's quench.", "known_error": "It was 4% from the measured density (root mean square) in 45 oxide glasses and dense films.", "g_per_cm3": 4.85}, "thermal_conductivity": {"method": "Calculated by the harmonic theory of Allen and Feldman, in r²SCAN+rVV10 without spin, by our plane-wave PAW DFT code. That relaxed the cell's atoms again at its volume, to 0.003 eV/Å, and found its force constants by perturbation theory, at 500 eV and Γ. They were interpolated to 4×4×4 wavevectors, with the long-ranged forces of the Born charges. A mode's diffusivity sums its couplings to the others by the heat flux, and we gave that sum's delta function a Gaussian's standard deviation of 1.2 meV, which is four spacings of the lower half of the modes. The modes have Bose–Einstein statistics, and the structure is frozen at every temperature. Anharmonicity, the long free paths of sound waves, any electrons' heat and a film's interfaces are left out.", "known_error": "It usually reads low, and it failed its check on films. For about 55 bulk oxide glasses at room temperature, it gave a median 0.8 of the measured value, and 0.65 to 1.1 for eight in ten. About a quarter of those were measured as diffusivities, which we multiplied by our own heat capacities. For 19 oxide and nitride films the median was 0.8 too, but that range was 0.5 to 1.6, and it predicted the changes between one laboratory's films no better than assuming none. In–Zn and In–Ga–Zn oxides read 0.45 to 0.75, and no oxide of Hf or Zr could be checked. Other temperatures are nearly unchecked, and the cold values can be much lower still, as Si₃N₄'s was at 100 K.", "at_300_k_w_per_m_k": 0.966, "along_x_y_and_z_at_300_k_w_per_m_k": [0.905, 1.02, 0.975], "by_temperature_w_per_m_k": {"100 K": 0.426, "150 K": 0.628, "200 K": 0.778, "250 K": 0.887, "300 K": 0.966, "400 K": 1.07, "500 K": 1.13, "600 K": 1.16}}, "dielectric_response": {"method": "Perturbation theory in r²SCAN+rVV10 by our DFT code, on a shifted 2×2×2 mesh, with the ions' part from the harmonic modes at Γ. One soft mode can dominate that part in a cell.", "known_error": "These weren't themselves checked against measurements. In 356 oxide cells both constants were a median 2% above those of a method in VASP, whose static constant erred by about 25% against measured oxides. That one was 1.6 to 1.8 times too high for five of nine films with much La or Zr, and only 0.4 to 0.6 of the four highest measured constants, those of Nb₂O₅, SrTa₂O₆, LaLuO₃ and a bismuth borate.", "electronic_dielectric_constant": 5.25, "static_dielectric_constant": 25.3, "mean_born_charges_e": {"Hf": 6.01, "Nb": 6.26, "O": -2.58, "Ti": 5.06}}, "run_times": ["r²SCAN+rVV10 relaxation, perturbation theory with a field and Allen–Feldman sums in our DFT code (97 atoms): 520 s on 16 vCPUs (AMD EPYC)."]}